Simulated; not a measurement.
{"formula": "Na2SnGe2O6(OH)2", "space_group": "P-1", "property": "Seebeck coefficient against doping and temperature", "of": {"carriers": "electrons"}, "method": {"name": "Boltzmann equation at a constant relaxation time, on r²SCAN's bands with spin–orbit coupling", "program": "The DFT code and BoltzTraP2 26.3.1", "known_error": "In our only tests with gaps over 1 eV in r²SCAN, on three oxides and TiCoSb, whose gaps reach 2.2 eV, it fell short of all 14 measured coefficients, typically by a third. Our checks add no k-points between the lines that a note describes, so a value can occasionally be off by several times what they show, above all where many bands cross near an edge, as in a supercell."}, "notes": ["Each mass is that of one parabolic band with as many electrons and the same conductivity or Seebeck coefficient.", "The values without an axis are for grains of all orientations side by side. In so low a symmetry the axes are the conductivity's principal ones, which are found anew at each doping and temperature.", "While one sign of carrier conducts, the coefficient depends on how the relaxation time changes with energy, and not on its length. The second set of values has scattering in proportion to the density of states, which in doped crystals missed measurements by more, nearly always falling short, and sometimes had the wrong sign.", "The highest power factor is sought among the dopings of 10¹⁷ to 10²¹ per cm³ that give the coefficient the carriers' own sign, and leave the Fermi level within 0.5 eV of the gap.", "Doping only moves the Fermi level in the static crystal's bands, which is crude at 10²¹ per cm³. Phonon drag and polarons are left out, and whether the crystal can be so doped or so heated isn't calculated.", "The remaining notes are on the crystal's structure and ground state.", "The gap in r²SCAN is typically 20 to 30% too narrow, by our tests."], "caution": "Some of these results are doubtful; see the notes after them.", "structure": {"cell": {"a": 5.537, "b": 5.867, "c": 11.365, "alpha": 88, "beta": 79.7, "gamma": 75.77}, "sites": [["Na", "2i", -0.009, 0.8244, 0.6504], ["Na", "2i", 0.2617, 0.4203, 0.062], ["Sn", "1a", 0, 0, 0], ["Sn", "1f", 0.5, 0, 0.5], ["Ge", "2i", 0.1783, 0.2837, 0.7497], ["Ge", "2i", 0.3261, 0.5604, 0.3748], ["O", "2i", 0.1322, 0.5582, 0.2662], ["O", "2i", 0.1644, 0.0637, 0.1406], ["O", "2i", 0.1576, 0.2526, 0.903], ["O", "2i", 0.2467, 0.8323, 0.4466], ["O", "2i", 0.2802, 0.3219, 0.4627], ["O", "2i", 0.2945, 0.0249, 0.6687], ["O", "2i", 0.3135, 0.7388, 0.938], ["O", "2i", 0.3595, 0.496, 0.7079], ["H", "2i", 0.3414, 0.982, 0.1256], ["H", "2i", 0.3131, 0.7011, 0.8557]], "relaxed_in": "r²SCAN", "starting_structure": "a calculated one from the Materials Project"}, "values": {"net_doping_per_cm3": [1e+18, 1e+19, 1e+20, 1e+21], "seebeck_coefficient_microvolt_per_K": {"300 K": [-381, -192, -58, null], "600 K": [-471, -276, -108, null], "900 K": [-524, -328, -146, null]}, "seebeck_coefficient_with_scattering_by_density_of_states_microvolt_per_K": {"300 K": [-335, -152, -34, null], "600 K": [-422, -229, -69, null], "900 K": [-472, -276, -101, null]}, "seebeck_coefficient_by_axis_microvolt_per_K": {"best conducting": {"300 K": [-382, -193, -60, null], "600 K": [-474, -279, -113, null], "900 K": [-530, -334, -154, null]}, "second": {"300 K": [-381, -193, -59, null], "600 K": [-473, -278, -112, null], "900 K": [-528, -332, -153, null]}, "third": {"300 K": [-379, -191, -55, null], "600 K": [-466, -270, -97, null], "900 K": [-510, -313, -126, null]}}, "conductivity_over_relaxation_time_1e18_per_ohm_m_s": {"300 K": [0.066, 0.66, 6.1, null], "600 K": [0.064, 0.63, 5.9, null], "900 K": [0.061, 0.6, 5.7, null]}, "conductivity_over_relaxation_time_by_axis_1e18_per_ohm_m_s": {"best conducting": {"300 K": [0.074, 0.73, 6.9, null], "600 K": [0.071, 0.71, 6.8, null], "900 K": [0.069, 0.69, 6.7, null]}, "second": {"300 K": [0.067, 0.67, 6.3, null], "600 K": [0.065, 0.65, 6.2, null], "900 K": [0.063, 0.63, 6.0, null]}, "third": {"300 K": [0.058, 0.57, 5.1, null], "600 K": [0.054, 0.54, 4.8, null], "900 K": [0.05, 0.49, 4.4, null]}}, "fermi_level_above_the_conduction_band_bottom_eV": {"300 K": [-0.05, 0.02, 0.18, null], "600 K": [-0.15, -0.03, 0.16, null], "900 K": [-0.28, -0.1, 0.14, null]}, "conductivity_mass_in_electron_masses": {"300 K": [0.42, 0.43, 0.46, null], "600 K": [0.44, 0.45, 0.47, null], "900 K": [0.46, 0.47, 0.49, null]}, "seebeck_mass_in_electron_masses": {"300 K": [0.42, 0.42, 0.43, null], "600 K": [0.42, 0.42, 0.43, null], "900 K": [0.42, 0.42, 0.42, null]}, "highest_power_factor_over_relaxation_time_1e10_W_per_m_K2_s": {"300 K": 2.7, "600 K": 7.2, "900 K": 12}, "doping_at_that_power_factor_per_cm3": {"300 K": 2e+19, "600 K": 6e+19, "900 K": 1e+20}, "seebeck_coefficient_at_that_power_factor_microvolt_per_K": {"300 K": -133, "600 K": -137, "900 K": -146}, "gap_of_these_bands_eV": 3.65}, "ground_state": {"method": "r²SCAN", "program": "dft", "energy_above_hull_meV_per_atom": 0, "magnetic_order": "none"}, "notes_on_the_results": {"notes": ["The bands have a gap of 3.65 eV, against a gap of 3.65 eV without spin–orbit coupling.", "Within 0.3 eV of their bottom, the conduction bands have minima at Γ (one valley).", "The sums count the calculated bands' states within 1.2 eV of the band edges, with BoltzTraP2's limit on the Fermi function's argument (fd._FD_XMAX) set to 60. For the second set, our script finds the mean squared velocity at each energy in bins of 0.005 meV, on up to eight randomly shifted k-meshes.", "BoltzTraP2 interpolated the bands from 1,026 k-points that symmetry leaves distinct, and misses further points near the edges by about 1 meV. The crystal's lattice planes lie up to 11.2 Å apart, so each k-point near a band edge was put on a line of 16 across the zone, at right angles to those planes. As a check, the sums were repeated with lines of half as many, and with a Fourier series that is smoother from one line to the next, each time with other random shifts. That changes the given tables of Seebeck coefficients and conductivities by 1% or less, with a coefficient's size taken as at least 86 μV/K and at most 500.", "A null Seebeck coefficient at one doping is where the Fermi level would lie over 0.5 eV beyond the gap, which wasn't calculated."]}, "run_times": {"this_property": ["r²SCAN+SOC single point with band energies, 3 runs (30 atoms, 30 k-points): from 39 s (bands at 53 k-points) to 69 s (bands at 106 k-points) on 16 vCPUs, summing to 2.6 min.", "r²SCAN+SOC single point with band energies, 5 runs (30 atoms, 30 k-points): from 1.8 min to 7.7 min (both of those: bands at 170 k-points) on 16 vCPUs (Intel Xeon), summing to 17 min.", "BoltzTraP2, band interpolation and Boltzmann transport, 3 runs (30 atoms, 19 bands): from 29 s (514 irreducible k-points) to 50 s (1,026 irreducible k-points) on 4 vCPUs (AMD EPYC), summing to 2.0 min.", "BoltzTraP2, band interpolation and search for valleys (30 atoms, 19 bands, 181 irreducible k-points): 3 s on 4 vCPUs (AMD EPYC).", "Together these used 5.3 vCPU-hours."]}}